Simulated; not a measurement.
{"formula": "BaEu6H2Si3B6O26", "space_group": "P6mm", "property": "magnetic ground state among collinear orders", "method": {"name": "r²SCAN", "program": "dft", "known_error": "On compounds whose moments are Eu's in our tests, it told rightly whether a magnet has a net moment or is an antiferromagnet in 40 of 65, gave a net moment to 25 of the 51 antiferromagnets, and gave moments to all 6 that have no magnetic order. Its competing phases and elements may have used any of our builds. Put on one zero, their energies agreed within 0.13 meV per atom in nine of ten, but about one magnetic run in fifty ended in another state."}, "notes": ["The moments are spins alone, and a site's is that within a sphere whose radius is about 0.4 of its atom's shortest bond.", "A label such as O2 counts that element's sites, in the structure's order.", "r²SCAN puts Eu's filled 4f levels too high, which narrows the gap of a compound of divalent Eu or closes it, and its volume can be 5% too small. It also binds trivalent Eu too weakly, by about 0.6 eV for each Eu atom beyond its usual error, in our test against measurement.", "Beside the open 4f shell of trivalent Ce, Eu or Yb, the gap in r²SCAN usually opens at the 4f levels, and was 4 to 8 times too narrow in our tests on five oxides."], "caution": "Some of these results are doubtful; see the notes after them.", "values": {"magnetic_order": "ferromagnetic", "kind_of_order_is_decided_in_this_method": false, "net_moment_μB_per_formula_unit": 36.0, "magnetisation_T": 0.88, "site_moments_μB": {"Eu": 5.96, "O2": -0.04, "O5": -0.03}, "list_of_orders": [{"order": "parallel spins", "energy_meV_per_magnetic_atom": 0}, {"order": "spins opposed in none of the Eu–Eu pairs at 3.81 Å, none at 4.03 Å and all at 4.75 Å", "energy_meV_per_magnetic_atom": 0.4}, {"order": "spins opposed in none of the Eu–Eu pairs at 3.81 Å, all at 4.03 Å and all at 4.75 Å", "energy_meV_per_magnetic_atom": 1.5}, {"order": "spins opposed in none of the Eu–Eu pairs at 3.81 Å, all at 4.03 Å and none at 4.75 Å", "energy_meV_per_magnetic_atom": 1.7}]}, "structure": {"cell": {"a": 10.789, "c": 4.747}, "sites": [["Ba", "1a", 0, 0, 0.0089], ["Eu", "6e", 0.2156, 0.7844, 0.0136], ["H", "2b", "1/3", "2/3", 0.4401], ["Si", "3c", 0.5, 0, 0.5693], ["B", "6d", 0.2501, 0, 0.4991], ["O", "2b", "1/3", "2/3", 0.2354], ["O", "6d", 0.2614, 0, 0.7959], ["O", "6d", 0.3797, 0, 0.3523], ["O", "6e", 0.1262, 0.8738, 0.378], ["O", "6e", 0.4281, 0.5719, 0.7596]], "relaxed_in": "r²SCAN", "starting_structure": "a measured one from the Crystallography Open Database"}, "ground_state": {"method": "r²SCAN", "program": "dft", "energy_above_hull_meV_per_atom": 0}, "notes_on_the_results": {"notes": ["By their coarse meshes of k-points, the list's energies can be several meV off.", "Its Eu has a moment of about 6 μB, which marks it as trivalent, or nearly so. The real trivalent ion has no moment in its ground state, since its orbital moment, which is left out here, cancels its spin. r²SCAN also puts its one empty majority-spin 4f level at or just above the Fermi level, which closes any real gap or makes it far too narrow.", "The magnetic order is undecided, since the lowest states are too close to rank with confidence. One of them has opposed spins and no net moment, and the values are for another.", "This is the lowest state found from 13 collinear starts. The list's distances and energies, per Eu, are from rougher runs with fewer k-points, on the structure relaxed from parallel spins. With the full k-points, and relaxed only where that promised a gain, the best other state lies 0.4 meV per Eu higher. The gap depends on the order: in r²SCAN and on the same k-points, another state, with opposed spins and no net moment, has a gap that is 0.07 eV wider. In the rougher runs, an opposed order at +1.7 meV per Eu has a gap in r²SCAN that is 0.16 eV wider than parallel spins'. The list leaves out further states, from +2.0 up."]}}